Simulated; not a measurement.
{"formula": "Sn6As2TeSe3", "space_group": "C2/m", "property": "Bader charges", "method": {"name": "r²SCAN+rVV10, with Bader's analysis of the density", "program": "our DFT code", "known_error": "In our tests on over 100 crystals, our DFT code's and VASP's mean charges of an element differed by 0.01 e in the median, and by about 0.3 e at most, in perchlorates, where our DFT code's match a calculation with all the electrons."}, "notes": ["A Bader charge is not an oxidation state: in a salt it's usually smaller, and in an alloy it also counts how the atoms share the space.", "Our own script averages the atoms' charges, and gives any maximum of the density on a bond between two like atoms of a non-metal or metalloid to those atoms.", "Electrons between the atoms, as in an electride, count as an atom's unless the density has a maximum there.", "The values leave out spin–orbit coupling."], "structure": {"cell": {"a": 18.421, "b": 4.167, "c": 8.449, "beta": 103.26}, "sites": [["Sn", "4i", 0.1738, 0, 0.0972], ["Sn", "4i", 0.1737, 0, 0.5746], ["Sn", "4i", 0.4948, 0, 0.7337], ["As", "4i", 0.3334, 0, 0.6654], ["Te", "2a", 0, 0, 0], ["Se", "2c", 0, 0, 0.5], ["Se", "4i", 0.334, 0, 0.1652]], "relaxed_in": "r²SCAN+rVV10", "starting_structure": "a calculated one from the Alexandria database"}, "values": {"mean_charges_e": {"Sn": 0.81, "As": -0.84, "Te": -0.65, "Se": -0.85}, "mean_basin_volumes_Å3": {"Sn": 23.2, "As": 27.4, "Te": 34.1, "Se": 29.3}}, "ground_state": {"method": "r²SCAN+rVV10", "program": "our DFT code", "energy_above_hull_meV_per_atom": 67, "magnetic_order": "none"}, "run_times": {"this_property": ["Our DFT code, r²SCAN+rVV10 single point with Bader charges (12 atoms, 288 k-points): 14 s on 16 vCPUs (AMD EPYC)."]}}